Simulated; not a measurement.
{"title": "A matched pair for the selective deposition of Mo: MoCl₅, with hexyne as the inhibitor, on oxidised Mo and on SiO₂", "precursor": "MoCl₅ [molybdenum pentachloride]", "inhibitor": "hexyne [3-hexyne]", "co-reactant": "H₂ [hydrogen]", "series": ["Selective deposition: MoCl₅ [molybdenum pentachloride], after hexyne [3-hexyne], on two surfaces. The first is each member in turn, and the second is amorphous SiO₂ with 4.1 OH per nm²", "Selective deposition: MoCl₅ [molybdenum pentachloride], after each inhibitor, on two surfaces. The first is amorphous MoO₃ with 4.1 OH per nm² (a model of molybdenum's native oxide), and the second is amorphous SiO₂ with 4.1 OH per nm²"], "method": "Plane-wave PAW DFT, on periodic slabs. Learned potentials quenched any glass and proposed the poses and paths, and r²SCAN+rVV10 refined the lowest, so it gives the structures, bond lengths and charges. The other functionals' energies are single points on those structures, with hybrids only where the slab has a gap. A lower pose or path may exist, and only a few sorts of first reaction were searched. On a layer those were up to three sorts at what is left of the surface, and one attack on the inhibitor.", "known_errors": "Such calculations failed our test of whether they predict a measured selectivity. A kinetic rule, which we fixed beforehand, turned their energies into a call of growth on one surface, on the other, or with no selectivity. It was right for 22 of 50 published cases (44%), where always saying “no selectivity” is right for 25. Of the 25 selective cases it got 6 and had 3 backwards, and it called 9 of the other 25 selective. Where all the functionals agreed it was right for 19 of 38. On 24 further cases it got 11, as does that same guess. This tests the slabs, the energies and that rule together, and says nothing of any one energy's accuracy. The simpler comparisons of rates that are given here weren't tested themselves, and neither they nor the methods' agreement should be read as a forecast of whether or where a film grows. Each surface is one small, ideal patch, which is taken to stay as it is. A rate is that of the most reactive site that was found, however scarce, so a face with few such sites can seem as reactive as one with many. Steps, grain boundaries, dirt, later reactions, the precursor's decomposition in the gas and the growth of nuclei are left out, so a ratio of first steps' rates isn't a film's selectivity. This method's transition states missed our check against measurements: r²SCAN+rVV10 put 18 of 19, mostly of small molecules on silicon and metals, lower against the gas than experiments do, and was off by 0.38 eV on average (76% of their mean size, or 3.7 decades in a rate at 250 °C), and rev-vdW-DF2 by 0.30 eV (59%). A second check judged r²SCAN+rVV10's mean errors by pass marks that we fixed beforehand. Its measurements are mostly of small molecules, and its desorptions mostly of weakly bound ones, near 200 K. The 55 free-energy barriers to desorption from metals were 22% off, mostly too high, which passes, but is no better than guessing one value for all (rev-vdW-DF2 was 30% off, mostly too low, and misses). Without Au and Ag r²SCAN+rVV10's error is 32%, which would miss. The 31 on bare oxides and graphite were 18% off, which passes (rev-vdW-DF2 was 29% off, and misses). The 20 prefactors of desorption were 1.5 decades off, mostly too high, which only just passes, but is no better than guessing one value for all. The 16 free-energy barriers to a first reaction on metals were 26% off, mostly too low, which misses (rev-vdW-DF2 was 26% off, mostly too low, and misses). The 14 free-energy barriers to a layer's decomposition on metals were 51% off, mostly too high, which misses, and is no better than guessing one value for all (rev-vdW-DF2 was 50% off, and misses). The worst was four times too high, in a perfect layer that left its fragments no free site, and 3 more layers gave no value. The 10 chances that a precursor reacts at a collision were 4.2 decades off, too high in 8, which misses, and is no better than guessing one value for all (rev-vdW-DF2 was 4.0 decades off, too high in 8, and misses). About half of those references are our estimates from the dose that saturates a face, whereas the calculation is for its best site. The 12 chances that H₂ or CH₄ reacts at a collision with a metal were 1.6 decades off, too high in 12, which passes (rev-vdW-DF2 was 1.0 decades off, too high in 10, and passes). The 43 full layers' densities were 27% off, which misses. On metals the outcome was right for 42 of 43 molecules that react on heating, and 18 of 27 that leave whole, which misses. Another 5 of its slowest cases hadn't ended. No rate was checked for a precursor of Mo, Ru or Hf, on a native oxide, or for any precursor on a layer. The SiO₂ slab isn't in its lowest form. The values here count from the slab as it was prepared, unless they say otherwise.", "definitions": "Energies are electronic ones, in eV, with no zero-point term. A binding energy, a top and a reaction energy count from the surface and the molecule apart, and are negative where they lie lower. A reaction's top is its highest saddle, or what stands in for one, and its products may lie higher still. Its barrier is that top above the whole molecule's bound state, as it's given. No barrier was searched between that state and the gas or a path's start, so the desorption barrier is taken as the binding's size. A reaction's values are those of the site where its path was followed, and its product may lie lower at another. A table of the fastest reaction's rates takes each method's own fastest at each temperature. But on a layer each reaction's way in from the gas was followed too, and gives the top where it's the harder step. A layer's loss counts from the intact layer, with any co-reactant apart. It's that of one of the better-held molecules, so a weaker one may go sooner, and the last ones later. A method that has no value for it is given r²SCAN+rVV10's in the fates. Those and the uptakes are a freshly dosed layer's, before any co-reactant. A star marks what is bound to the surface, and ·H a molecule or ligand that has taken up a hydrogen.", "rates": {"about": "Rates are by transition-state theory, from each named method's energies on r²SCAN+rVV10's structures, with a value for each temperature. The spread is the range of the methods' logarithms. rev-vdW-DF2 and optB88-vdW are close kin, so their agreement shows little. Gases are ideal, with their translation, rigid rotation, symmetry number and spin. Calculated vibrations are r²SCAN+rVV10's harmonic ones, of the whole molecule and of the surface's light atoms that it engages. A small imaginary one counts as real, and any under 50 cm⁻¹ is raised to that. Vibrations from the clean face are r²SCAN+rVV10's harmonic ones for the same sort of state without the inhibitor, so they leave out any entropy that crowding takes. Estimated vibrations come from a rule of ours, which turns a gas's rigid motions into soft vibrations and is fitted to calculated ones, so their prefactors are only typical ones. On 919 calculated states, most of them outside that fit, it misses the free energy's thermal part by 12% on average (about 13-fold in a rate at 280 °C), and by far more with bulky ligands, so it's shifted to match a like calculated state where there is one. Every site is taken to cover 0.2 nm², to match the calculated one, to ignore its neighbours and to trap each molecule that strikes it while it's empty. Desorption follows from that by detailed balance. “At once” marks a constant over kT/h, about 10¹³ s⁻¹, where this theory fails and no spread is given. A reaction's rate is how fast an unreacted site is converted for good, if that were its only reaction. A product can fall back until its by-product leaves, or until a further step uses it up, which is assumed to take a second. Only the time that a site spends unreacted is counted, so a rate can exceed that step's. A layer's group that leaves as a molecule counts as lost only once it's in the gas. The rate includes the wait for a molecule, so it can't exceed the collisions, and methods that all reach that limit may still differ on the barrier. Tunnelling, other conformers and a weakly bound molecule's free gliding are left out, so the spread isn't the whole error. These are single steps on an ideal face, and not rates of growth.", "celsius": [250, 400, 550], "pressures_Pa": {"precursor": 10, "inhibitor": 100, "co-reactant": 100}}, "surfaces": {"oxidised Mo": {"is": "amorphous MoO₃ with 4.1 OH per nm² (a model of molybdenum's native oxide)", "note": "This is one patch of 1.5 nm² of one glass, whose sites differ from each other and from other patches'. It has a hollow about 5 Å deep. All of its Mo is Mo(VI), where a real native oxide has lower oxides and the metal beneath it, which can take or give electrons.", "slab's_band_edges_from_the_vacuum_eV": {"r²SCAN+rVV10": {"highest_filled": -8.36, "lowest_empty": -6.07}, "HSE06-D3(BJ)": {"highest_filled": -9.15, "lowest_empty": -5.84}}}, "SiO₂": {"is": "amorphous SiO₂ with 4.1 OH per nm²", "note": "This is one patch of 1.5 nm² of one glass, whose sites differ from each other and from other patches'. It has strained small rings, and hollows about 5 Å deep.", "slab's_band_edges_from_the_vacuum_eV": {"r²SCAN+rVV10": {"highest_filled": -8.15, "lowest_empty": -1.93}, "HSE06-D3(BJ)": {"highest_filled": -9.09, "lowest_empty": -1.75}}}}, "precursor_on_the_clean_surfaces": {"oxidised Mo": {"doubts": ["Some of these results are doubtful; see the notes after them."], "whole_molecule": {"shortest_distances_Å": {"its Mo to the face's O": 2.08, "its Cl to the face's H": 2.13}, "its_most_stretched_bond": "Mo–Cl, by 7%", "bader_charge_of_the_bound_molecule_e": 0.04, "binding_energy_eV": {"r²SCAN+rVV10": -1.14, "rev-vdW-DF2": -1.0, "optB88-vdW": -1.2, "HSE06-D3(BJ)": -0.95, "spread": "0.25 eV (22%)"}, "vibrations": "calculated", "desorption": {"log10_prefactor_per_second_at_400_C": 17.2, "log10_rate_constant_per_second": {"r²SCAN+rVV10": [7.4, 9.6, 11.0], "rev-vdW-DF2": [8.7, 10.7, 11.8], "optB88-vdW": [6.8, 9.2, 10.6], "HSE06-D3(BJ)": [9.3, 11.1, 12.2], "spread": [2.5, 1.6]}}}, "fastest_reaction_by_r²SCAN+rVV10_at_400_C": {"equation": "O–H* + MoCl₅ → O–MoCl₄* + HCl, with that O pulled off the face", "doubts": ["Some of these results are doubtful; see the notes after them."], "sort": "exchange of its Cl with the face's O–H", "lengths_at_its_top_Å": {"O–H, parting": 2.06, "H–Cl, forming": 1.31, "Mo–O, forming": 1.81}, "reaction_energy_with_the_by_product_in_the_gas_eV": {"r²SCAN+rVV10": -0.78, "rev-vdW-DF2": -0.79, "optB88-vdW": -0.9}, "vibrations": "calculated and estimated", "log10_prefactor_per_second_at_400_C": 13.0, "notes_on_the_results": {"doubts": ["A constrained structure stands in for its transition state, so its rate is rough."]}}, "other_reactions": [{"equation": "MoCl₅ → MoCl₄* + Cl*", "doubts": ["Some of these results are doubtful; see the notes after them."], "r²SCAN+rVV10": {"reaction_energy_eV": -1.24}, "notes_on_the_results": {"doubts": ["Its top is a constrained structure, and no saddle.", "At 400 °C its product mostly falls back.", "Its reaction energy is that of a lower form of the product, to which no way was calculated."]}}], "notes_on_the_results": {"doubts": ["D3's coefficients for Mo switch near these structures, by a step of about 0.18 eV for each such atom, so HSE06-D3(BJ)'s values are less sure."]}}, "SiO₂": {"cell": "1.45 nm², 101 atoms before the gas, 1×1 k-points and 540 eV", "whole_molecule": {"shortest_distances_Å": {"its Mo to the face's O": 2.28, "its Cl to the face's H": 2.11}, "bader_charge_of_the_bound_molecule_e": -0.04, "binding_energy_eV": {"r²SCAN+rVV10": -1.08, "rev-vdW-DF2": -0.9, "optB88-vdW": -1.18, "HSE06-D3(BJ)": -1.15, "spread": "0.28 eV (26%)"}, "vibrations": "calculated", "desorption": {"log10_prefactor_per_second_at_400_C": 17.6, "log10_rate_constant_per_second": {"r²SCAN+rVV10": [8.3, 10.4, 11.7], "rev-vdW-DF2": [10.0, 11.7, 12.8], "optB88-vdW": [7.4, 9.7, 11.1], "HSE06-D3(BJ)": [7.6, 9.9, 11.3], "spread": [2.0]}}}, "fastest_reaction_by_r²SCAN+rVV10_at_400_C": {"equation": "O–H* + MoCl₅ → O–MoCl₄* + HCl", "doubts": ["Some of these results are doubtful; see the notes after them."], "sort": "exchange of its Cl with the face's O–H", "lengths_at_its_top_Å": {"O–H, parting": 1.83, "H–Cl, forming": 1.31, "Mo–O, forming": 1.96}, "reaction_energy_with_the_by_product_in_the_gas_eV": {"r²SCAN+rVV10": -0.2, "rev-vdW-DF2": -0.15, "optB88-vdW": -0.4, "HSE06-D3(BJ)": -0.35, "spread": "0.25 eV (125%)"}, "the_same_with_the_product_settled_to_a_lower_form_which_the_rates_do_not_use_eV": {"r²SCAN+rVV10": -0.67, "rev-vdW-DF2": -0.5, "optB88-vdW": -0.65, "HSE06-D3(BJ)": -0.72, "spread": "0.22 eV (33%)"}, "desorption_barrier_of_the_by_product_eV": {"r²SCAN+rVV10": 0.34, "rev-vdW-DF2": 0.31, "optB88-vdW": 0.4, "HSE06-D3(BJ)": 0.37, "spread": "0.09 eV (26%)"}, "vibrations": "calculated", "log10_prefactor_per_second_at_400_C": 13.3, "notes_on_the_results": {"doubts": ["Another proposed path, which might be lower, came to nothing in DFT."]}}, "other_reactions": [{"equation": "MoCl₅ → MoCl₄* + Cl*", "no_result": "DFT followed it, but its top, its product or its rate was unsound, so its values are left out. As calculated it wasn't clearly faster than those that are given, though it might be."}]}}, "inhibitor_layers": {"oxidised Mo": {"form": "a layer of C₆H₁₁ from hexyne, held by C–O bonds, in place of some of the face's H (hexyne + H* → C₆H₁₁*)", "doubts": ["Some of these results are doubtful; see the notes after them."], "molecules_in_the_cell": 4, "molecules_per_nm2": 2.7, "height_Å": 3.5, "bonds_to_the_face": {"C–O": {"for_each_molecule": 1.0, "mean_Å": 1.37}}, "share_of_the_face_hidden_from_above": 0.85, "widest_opening_from_above_Å": 2.0, "widest_opening_with_one_missing_Å": 3.8, "face's_protons_left_in_the_cell": {"O–H": 2}, "energy_of_adding_the_first_eV": {"r²SCAN+rVV10": -1.92, "rev-vdW-DF2": -1.86, "optB88-vdW": -2.07, "HSE06-D3(BJ)": -1.84, "spread": "0.23 eV (12%)"}, "loss_by_heat": {"equation": "C₆H₁₁O* + H* → C₆H₁₂O", "doubts": ["The C₆H₁₂O that leaves is the enol. The ketone wasn't searched, and may leave sooner.", "Some of these results are doubtful; see the notes after them."], "note": "In r²SCAN+rVV10 its top is crossed far faster than this, and the rate is set by the escape of what leaves.", "reaction_energy_with_the_by_product_adsorbed_eV": {"r²SCAN+rVV10": 0.85, "rev-vdW-DF2": 0.8, "optB88-vdW": 0.81, "HSE06-D3(BJ)": 0.87, "spread": "0.07 eV (8%)"}, "reaction_energy_with_the_by_product_in_the_gas_eV": {"r²SCAN+rVV10": 2.72, "rev-vdW-DF2": 2.47, "optB88-vdW": 2.89, "HSE06-D3(BJ)": 2.52, "spread": "0.42 eV (15%)"}, "vibrations": "calculated", "log10_rate_per_molecule_per_second": {"r²SCAN+rVV10": [-6.3, -0.7, 2.8], "rev-vdW-DF2": [-3.9, 1.1, 4.3], "optB88-vdW": [-8.0, -2.0, 1.8], "HSE06-D3(BJ)": [-4.4, 0.7, 4.0], "spread": [4.1, 3.1, 2.5]}, "notes_on_the_results": {"doubts": ["D3's coefficients for Mo switch near these structures, by a step of about 0.17 eV for each such atom, so HSE06-D3(BJ)'s values are less sure.", "The step C₆H₁₁O* + H* → C₆H₁₂O uses up a cell's 2 remaining acidic H, so by itself it can take at most 2 of its 4 molecules, and only thins the layer.", "The layer is crowded, in that its weakest molecule gains 0.3 eV less than a lone one in r²SCAN+rVV10. Any one molecule's loss can relieve that, so a fast loss may only thin the layer."]}}, "loss_by_H₂": {"equation": "C₆H₁₁* + H₂ → C₆H₁₂ + H*", "doubts": ["The C₆H₁₂O that leaves is the enol. The ketone wasn't searched, and may leave sooner.", "Some of these results are doubtful; see the notes after them."], "reaction_energy_with_the_by_product_in_the_gas_eV": {"r²SCAN+rVV10": -0.11, "rev-vdW-DF2": -0.05, "optB88-vdW": 0.18, "HSE06-D3(BJ)": -0.22, "spread": "0.40 eV (364%)"}, "vibrations": "calculated", "log10_rate_per_molecule_per_second": {"r²SCAN+rVV10": [-11.8, -8.1, -5.8], "rev-vdW-DF2": [-12.0, -8.3, -5.9], "optB88-vdW": [-11.1, -7.6, -5.4], "HSE06-D3(BJ)": [-11.7, -8.1, -5.8], "spread": [0.9, 0.7, 0.5]}, "notes_on_the_results": {"doubts": ["D3's coefficients for Mo switch near these structures, by a step of about 0.17 eV for each such atom, so HSE06-D3(BJ)'s values are less sure.", "The layer is crowded, in that its weakest molecule gains 0.3 eV less than a lone one in r²SCAN+rVV10. Any one molecule's loss can relieve that, so a fast loss may only thin the layer."]}}, "notes_on_the_results": {"doubts": ["D3's coefficients for Mo switch near these structures, by a step of about 0.18 eV for each such atom, so HSE06-D3(BJ)'s values are less sure."]}}, "SiO₂": {"form": "a layer of C₆H₁₁ from hexyne, held by C–O bonds, in place of some of the face's H (hexyne + H* → C₆H₁₁*)", "doubts": ["Some of these results are doubtful; see the notes after them."], "molecules_in_the_cell": 5, "molecules_per_nm2": 3.4, "height_Å": 4.4, "bonds_to_the_face": {"C–O": {"for_each_molecule": 1.0, "mean_Å": 1.39}}, "share_of_the_face_hidden_from_above": 0.94, "widest_opening_from_above_Å": 1.2, "widest_opening_with_one_missing_Å": 4.1, "face's_protons_left_in_the_cell": {"O–H": 1}, "energy_of_adding_the_first_eV": {"r²SCAN+rVV10": -1.68, "rev-vdW-DF2": -1.61, "optB88-vdW": -1.79, "HSE06-D3(BJ)": -1.78, "ωB97M-V": -1.64, "spread": "0.18 eV (11%)"}, "notes_on_the_results": {"doubts": ["By r²SCAN+rVV10 this form wouldn't be taken up in 100 s at 100 Pa and then stay for a second, between 100 and 300 °C, so the layer may not form.", "The layer with a hole lies 0.3 eV above the best packing of as many molecules, and one of its face's atoms is 1.6 Å from its place on the clean face. So the hole may be more reactive than a site that was never filled."]}}}, "precursor_on_a_full_layer": {"oxidised Mo": {"note": "These take the layer as given, though r²SCAN+rVV10 doesn't show it to stay at 550 °C.", "doubts": ["Some of these results are doubtful; see the notes after them."], "whole_molecule": {"shortest_distances_Å": {"its Mo to the face's O": 2.06}, "height_of_its_Mo_above_the_undisturbed_layer's_highest_heavy_atom_Å": -2.4, "bader_charge_of_the_bound_molecule_e": -0.13, "binding_energy_eV": {"r²SCAN+rVV10": -0.87, "rev-vdW-DF2": -0.64, "optB88-vdW": -0.95, "HSE06-D3(BJ)": -0.68, "spread": "0.31 eV (36%)"}, "vibrations": "estimated", "desorption": {"log10_prefactor_per_second_at_400_C": 18.3, "log10_rate_constant_per_second": {"r²SCAN+rVV10": [10.8, 12.5, "at once"], "rev-vdW-DF2": [13.0, "at once", "at once"], "optB88-vdW": [10.0, 11.9, 13.1], "HSE06-D3(BJ)": [12.6, "at once", "at once"], "spread": [3.0, null, null]}}}, "other_reactions": [{"equation": "MoCl₅ → MoCl₄* + Cl*", "doubts": ["Some of these results are doubtful; see the notes after them."], "r²SCAN+rVV10": {"reaction_energy_eV": -1.63}, "notes_on_the_results": {"doubts": ["At 400 °C its product mostly falls back.", "Its saddle wasn't followed down to the reactants and the products.", "Its product has a MoOCl₄ with no bond to the face or the layer. Whether that would stay wasn't calculated.", "The search drew one of the face's own O atoms 2.9 Å up in the products, and the energies include that. No barrier to that was calculated."]}}], "notes_on_the_results": {"doubts": ["D3's coefficients for Mo switch near these structures, by a step of about 0.17 eV for each such atom, so HSE06-D3(BJ)'s values are less sure."]}}, "SiO₂": "It wasn't calculated, since this layer isn't shown to stay at any of these temperatures, by any of the methods."}, "precursor_on_a_layer_with_one_molecule_missing": {"oxidised Mo": {"note": "These take the layer as given, though r²SCAN+rVV10 doesn't show it to stay at 550 °C.", "doubts": ["Some of these results are doubtful; see the notes after them."], "whole_molecule": {"shortest_distances_Å": {"its Cl to the face's H": 2.01, "its Mo to the face's O": 2.11}, "height_of_its_Mo_above_the_undisturbed_layer's_highest_heavy_atom_Å": -1.2, "bader_charge_of_the_bound_molecule_e": -0.08, "binding_energy_eV": {"r²SCAN+rVV10": -0.91, "rev-vdW-DF2": -0.73, "optB88-vdW": -1.05, "HSE06-D3(BJ)": -0.53, "spread": "0.52 eV (57%)"}, "vibrations": "estimated", "desorption": {"log10_prefactor_per_second_at_400_C": 18.9, "log10_rate_constant_per_second": {"r²SCAN+rVV10": [10.7, 12.6, "at once"], "rev-vdW-DF2": [12.4, "at once", "at once"], "optB88-vdW": [9.3, 11.5, 12.8], "HSE06-D3(BJ)": ["at once", "at once", "at once"]}}}, "notes_on_the_results": {"doubts": ["D3's coefficients for Mo switch near these structures, by a step of about 0.18 eV for each such atom, so HSE06-D3(BJ)'s values are less sure."]}}, "SiO₂": "It wasn't calculated, since this layer isn't shown to stay at any of these temperatures, by any of the methods."}, "comparison": {"about": "These are calculated steps on ideal slabs, and no forecast of whether or where a film grows, even where the methods agree. A rule that we built on such steps called 22 of 50 published cases of selective deposition rightly (44%), where always saying “no selectivity” gets 25. What follows comes from the same states as the rates above. The precursor's uptake is how often an empty site gains it for at least a second. Where the bound molecule stays that long, every collision is assumed to count, less any that a calculated saddle before that state turns back. Otherwise it's the collisions times the chance of its likeliest reaction that leaves its central atom there. It has a range where a product can fall back or carry that atom off, or where the whole molecule, if it ignored its neighbours, would fill most sites but leaves within a second, as the further step that uses that state up takes a second or no time. Where r²SCAN+rVV10 has a by-product leave within that second, its calculated exit is the further step, and gives no range. By our own criterion the inhibitor stays where a lone molecule takes the layer's form within 100 s at 100 Pa, and then can't return to the gas within a second. A form that loses an H to a metal, or an acidic one to a bare metallic nitride's N or a metal's adsorbed O (whose hop to the metal is assumed), stays instead unless it's over 0.2 eV uphill in free energy, with that H adsorbed or gone as H₂ at 0.1 Pa, and always where we lack the H's energy. The layer is then taken to be complete, unless heat removes one of its molecules, or takes one over the top of a scission on a metal (other than a β hydrogen's), within a second, which may only thin it, and the precursor then has no rate. Nor has it where a form that wouldn't last crosses such a top, or loses one of two fragments other than H, sooner than it returns to the gas. Otherwise, where no form stays the surface is taken to be clean, though a few molecules may still break there, and where only another form does, whose layer wasn't calculated, the precursor has no rate. A layer is full by our own cut-off on what a further molecule gains, and a missing molecule's site is as it was before the inhibitor came. Further bonds, cross-links and reactions of a molecule's leftover ligands are left out, and only a few sorts of loss were searched. A form that has given off a by-product is assumed not to return, though on a hydroxylated oxide it might, by taking a neighbouring OH's proton.", "the_inhibitor's_fate": {"oxidised Mo": {"rev-vdW-DF2": ["reacts too slowly to stay", "has no known fate (its layer's energies and a lone molecule's disagree)", "doesn't stay but may change the face"], "optB88-vdW": ["stays", "has no known fate (its layer's energies and a lone molecule's disagree)", "doesn't stay but may change the face"]}, "SiO₂": {"r²SCAN+rVV10": ["reacts too slowly to stay", "reacts too slowly to stay", "doesn't stay"], "rev-vdW-DF2": ["reacts too slowly to stay", "reacts too slowly to stay", "doesn't stay"], "optB88-vdW": ["reacts too slowly to stay", "reacts too slowly to stay", "doesn't stay"], "HSE06-D3(BJ)": ["reacts too slowly to stay", "reacts too slowly to stay", "reacts too slowly to stay"], "ωB97M-V": ["reacts too slowly to stay", "reacts too slowly to stay", "reacts too slowly to stay"]}}, "log10_of_the_precursor's_uptake_on_oxidised Mo_over_that_on_SiO₂": {"without the inhibitor": {"r²SCAN+rVV10": ["-1.7 to 1.0", "-1.3 to 1.5", "-1.0 to 1.5"], "rev-vdW-DF2": ["-1.5 to 1.9", "-1.1 to 2.2", "-0.9 to 2.0"], "optB88-vdW": ["-1.3 to 0.0", "-1.6 to 0.4", "-1.4 to 0.7"], "HSE06-D3(BJ)": ["-4.1 to -1.7", "-3.3 to -1.5", "-2.7 to -1.2"], "spread": [3.6, 3.7, 3.2]}}, "at_400_C": {"the inhibitor": "By r²SCAN+rVV10, on oxidised Mo the inhibitor stays but may not fill its layer, and on SiO₂ it reacts too slowly to stay. On oxidised Mo heat removes a better-held molecule of the layer in about 10^1 s (C₆H₁₁O* + H* → C₆H₁₂O, +2.7 eV), but that uses up the acidic H, and so only thins it. What that leaves can differ from the calculated gap. On oxidised Mo the full layer's free energy is about 0.9 eV a cell above that of the clean face, so it may not fill. On SiO₂ the inhibitor would react in about 10^4.9 s, so a longer dose or a slightly lower barrier would leave some of it. By rev-vdW-DF2 and optB88-vdW, on oxidised Mo it has no known fate (its layer's energies and a lone molecule's disagree). By HSE06-D3(BJ), on oxidised Mo it is thinned by heat.", "without the inhibitor": "By r²SCAN+rVV10, on oxidised Mo the precursor is taken up by reacting (O–H* + MoCl₅ → O–MoCl₄* + HCl, with that O pulled off the face), at very roughly 10^1 s⁻¹, or at very roughly 10^4 s⁻¹ if the product of another path (MoCl₅ → MoCl₄* + Cl*), which can fall back, is used up at once. On oxidised Mo the top is no saddle, so the rate is rough. On SiO₂ the precursor is taken up by reacting (O–H* + MoCl₅ → O–MoCl₄* + HCl), at about 10^2 s⁻¹. On SiO₂ that reaction may have an easier way than the one that is given, so the rate may be too low. Its calculated uptake is left undecided between the two by r²SCAN+rVV10, rev-vdW-DF2 and optB88-vdW, but at least tenfold faster on SiO₂ by HSE06-D3(BJ). It's over 1 s⁻¹ on both by r²SCAN+rVV10, rev-vdW-DF2 and optB88-vdW."}}, "run_times": {"about": "Measured hours of all the calculations that this pair draws on, most of which other records share. A card is a GPU.", "programs": ["dft", "dft", "PET-MAD-S 1.6.0", "dft-python", "simple-dftd3 1.7"], "r²SCAN+rVV10": {"core_hours": 1711.56}, "rev-vdW-DF2": {"core_hours": 48.68}, "optB88-vdW": {"core_hours": 52.27}, "HSE06-D3(BJ)": {"core_hours": 253.25, "card_hours": 0.17}, "ωB97M-V": {"core_hours": 0.7, "card_hours": 0.16}, "searches, and other runs": {"core_hours": 523.68, "card_hours": 0.31}}}